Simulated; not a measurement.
{"formula": "RhPd4Pt3", "space_group": "Pmm2", "property": "electric field gradients and quadrupole couplings", "method": {"name": "r²SCAN", "program": "our DFT code", "known_error": "These runs use our DFT code's usual PAW data, as the ground state did."}, "notes": ["The gradients are for atoms at rest. Vzz is the tensor's principal value of largest size. A coupling is the size of eQVzz/h, for the isotope's tabulated quadrupole moment Q (Stone, IAEA, INDC(NDS)-0833, 2021). A site's number counts its element's sites in the structure's order.", "Spin–orbit coupling is left out, which can move the gradients at and beside Pt. In our tests it moved some heavy elements' by next to nothing, and Bi's in Bi₂Se₃ by over half.", "The gradients are those of the magnetic state, whose order, uneven filling of the orbitals or slight distortion can give a site a gradient or an asymmetry that the structure's symmetry forbids. Where it makes a site's atoms differ, the largest is given. An NQR line leaves out the hyperfine field of that order, which would split it.", "The remaining notes are on the crystal's structure and ground state.", "The magnetic orders were compared without spin–orbit coupling, which is strong on Rh, and can change which is lowest.", "r²SCAN can give a metal moments that are too large, or that the real one lacks, and can choose the wrong order."], "caution": "Some of these results are doubtful; see the notes after them.", "structure": {"cell": {"a": 2.749, "b": 3.949, "c": 11.026}, "sites": [["Rh", "1a", 0, 0, 0], ["Pd", "1a", 0, 0, 0.249], ["Pd", "1a", 0, 0, 0.5011], ["Pd", "1d", 0.5, 0.5, 0.6262], ["Pd", "1d", 0.5, 0.5, 0.8779], ["Pt", "1a", 0, 0, 0.753], ["Pt", "1d", 0.5, 0.5, 0.1232], ["Pt", "1d", 0.5, 0.5, 0.3751]], "relaxed_in": "r²SCAN", "starting_structure": "a calculated one from the Alexandria database"}, "values": {"sites": {"Rh": {"Vzz_1e21_V_per_m2": 1.23, "asymmetry": 0.62}, "Pd1": {"Vzz_1e21_V_per_m2": 1.25, "asymmetry": 0.4, "isotope": "105Pd", "quadrupole_coupling_size_MHz": 19.9, "highest_NQR_line_MHz": 5.81}, "Pd2": {"Vzz_1e21_V_per_m2": -0.42, "asymmetry": 0.79, "isotope": "105Pd", "quadrupole_coupling_size_MHz": 6.69, "highest_NQR_line_MHz": 1.83}, "Pd3": {"Vzz_1e21_V_per_m2": 0.79, "asymmetry": 0.29, "isotope": "105Pd", "quadrupole_coupling_size_MHz": 12.6, "highest_NQR_line_MHz": 3.72}, "Pd4": {"Vzz_1e21_V_per_m2": -0.39, "asymmetry": 0.64, "isotope": "105Pd", "quadrupole_coupling_size_MHz": 6.17, "highest_NQR_line_MHz": 1.73}, "Pt1": {"Vzz_1e21_V_per_m2": -1.33, "asymmetry": 0.98}, "Pt2": {"Vzz_1e21_V_per_m2": -0.42, "asymmetry": 0.89, "Vzz_axis": "along a (towards a neighbouring Pt)"}, "Pt3": {"Vzz_1e21_V_per_m2": 1.18, "asymmetry": 0.27, "Vzz_axis": "along a (towards a neighbouring Pt)"}}}, "ground_state": {"method": "r²SCAN", "program": "our DFT code", "energy_above_hull_meV_per_atom": 20, "magnetic_order": "ferromagnetic"}, "notes_on_the_results": {"notes": ["At Pt1, a coarser mesh of k-points changes the gradient by 8%.", "At Pt2, a coarser mesh of k-points changes the gradient by 12%.", "At Pt3, a coarser mesh of k-points changes the gradient by 14%.", "By Löwdin's projections in our DFT code, Pt1's d orbitals hold 8.97 electrons, and dxy + dx²−y² − (dxz + dyz)/2 − dz² is −0.07, with z along the axis of Vzz; Pt2's d orbitals hold 8.92 electrons, and dxy + dx²−y² − (dxz + dyz)/2 − dz² is +0.03, with z along the axis of Vzz; Pt3's d orbitals hold 8.96 electrons, and dxy + dx²−y² − (dxz + dyz)/2 − dz² is +0.07, with z along the axis of Vzz. These counts move charge from anions to cations, so they compare only between sites with like neighbours, and to about 0.03 electron. A positive imbalance makes Vzz more positive, but uneven p orbitals, which aren't counted, often outweigh it.", "The gradient at Pd1, Pd2, Pd3, Pd4, Pt1, Pt2 and Pt3 is what is left of large parts that cancel. In our repeats of gradients over 0.3 × 10²¹ V/m² that passed our other checks, our DFT code's and VASP's sizes differed by over a quarter at 3 of 36 sites of Pd.", "At Rh, Pd1, Pd2, Pd3 and Pd4, a coarser mesh of k-points may change the gradient by up to a quarter, or by 0.04 × 10²¹ V/m² where it is small.", "We haven't compared a gradient at Pt1, Pt2 and Pt3 with measurement, so the known error doesn't cover it.", "Where the asymmetry is near 1, Vzz's sign and axis say little."]}, "run_times": {"this_property": ["Our DFT code, r²SCAN single point with electric field gradients (8 atoms, 3,300 k-points, spin-polarised): 4.9 min on 16 vCPUs (Intel Xeon).", "Our DFT code, r²SCAN single point with electric field gradients on a coarser k-mesh as a check (8 atoms, 1,536 k-points, spin-polarised): 1.7 min on 16 vCPUs (Intel Xeon).", "Our DFT code, r²SCAN single point (8 atoms, 792 k-points, spin-polarised): 81 s on 16 vCPUs (AMD EPYC).", "Together these used 2.1 vCPU-hours."]}}